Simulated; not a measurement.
{"formula": "C14H20Br3IN2", "space_group": "C2/c", "property": "vacancy", "of": {"defect": "I vacancy", "charge": 0}, "method": {"name": "r²SCAN+rVV10 supercell, relaxed in a fixed cell", "program": "dft", "known_error": "In 25 pure metals the vacancy's energy was 0.3 eV from the measured one on average and up to 1.1 eV off, and five vacancies other than O's in compounds with a gap were 0.2 to 1.1 eV too low; no alloy or metallic compound was checked, and of magnetic compounds only two oxides, whose O vacancies were 0.3 and 0.9 eV too high."}, "notes": ["Only the neutral defect was calculated, though in a crystal with a gap a charged one may cost less.", "The values leave out spin–orbit coupling.", "The remaining notes are on the crystal's structure and ground state.", "In a crystal of molecules, the gap in r²SCAN+rVV10 was typically 35 to 45% narrower than by G₀W₀ in our tests.", "With spin–orbit coupling a gap in r²SCAN+rVV10 is usually too narrow, so it needn't be nearer the real one than the gap without."], "caution": "The crystal's structure or ground state is in some doubt; see the notes after the results.", "values": {"formation_energy_with_its_atom_put_in_its_element_eV": null, "element_as": null, "change_of_net_moment_muB": null}, "structure": {"cell": {"a": 13.876, "b": 10.853, "c": 13.398, "beta": 107.89}, "sites": [["C", "8f", 0.0579, 0.1435, 0.4844], ["C", "8f", 0.0482, 0.1854, 0.0633], ["C", "8f", 0.0947, 0.2741, 0.02], ["C", "8f", 0.1927, 0.311, 0.0744], ["C", "8f", 0.1967, 0.1693, 0.2122], ["C", "8f", 0.2563, 0.2406, 0.8293], ["C", "8f", 0.2556, 0.3918, 0.6854], ["H", "8f", 0.077, 0.1419, 0.5697], ["H", "8f", 0.0706, 0.0526, 0.4559], ["H", "8f", 0.0542, 0.3137, 0.9445], ["H", "8f", 0.0675, 0.0672, 0.1874], ["H", "8f", 0.1093, 0.2085, 0.4638], ["H", "8f", 0.1797, 0.2127, 0.7867], ["H", "8f", 0.1825, 0.4308, 0.6833], ["H", "8f", 0.1964, 0.0352, 0.3289], ["H", "8f", 0.2424, 0.3238, 0.6225], ["H", "8f", 0.2287, 0.3809, 0.0404], ["N", "8f", 0.1016, 0.1365, 0.1567], ["I", "4e", 0, 0.4366, 0.25], ["Br", "4e", 0, 0.9067, 0.25], ["Br", "8f", 0.187, 0.4318, 0.3945]], "relaxed_in": "r²SCAN+rVV10", "starting_structure": "a measured one from the Crystallography Open Database"}, "ground_state": {"method": "r²SCAN+rVV10", "program": "dft", "energy_above_hull_meV_per_atom": 111, "magnetic_order": "none"}, "notes_on_the_results": {"notes": ["Its energy isn't settled. Of the 37 atoms over 5.1 Å away, it moves 4 by more than the 0.5 Å that is allowed. The largest such move is H's 0.51 Å, so the supercell may be too small for it, or the crystal unstable. In a supercell of 80 atoms that repeats every 8.8 Å, the calculation gave 1.16 eV for the vacancy, against solid I₂ (space group Cmce). The cell's net moment changed by 1.00 μB. A lone vacancy's energy in this crystal may be very different, so nothing here counts as a value. A learned potential (PET-OMat) gave DFT its first guess.", "The remaining notes are on the crystal's structure and ground state.", "The crystal's relaxation moved far from the starting structure.", "Its volume ends 7% smaller than in the measured structure from which it began. The calculation leaves out thermal and zero-point expansion."]}, "run_times": {"this_property": ["The learned potential PET-OMat, relaxations of a supercell with a vacancy (79 atoms, 1 defect position): 3.3 min on 16 vCPUs (Intel Xeon).", "r²SCAN+rVV10 relaxation in a fixed cell, 7 runs (9 k-points): from 18 s (79 atoms, spin-polarised, 3 steps) to 96 s (79 atoms, 17 steps) on 16 vCPUs, summing to 5.3 min.", "r²SCAN+rVV10 single point, 9 runs: from 9 s (80 atoms, 18 k-points) to 50 s (79 atoms, 18 k-points, spin-polarised) on 16 vCPUs, summing to 3.5 min.", "Together these used 3.3 vCPU-hours.", "Its runs, timed or not, include those on the perfect crystal, but not any shared ones behind its element's energy."]}}